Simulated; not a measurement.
{"formula": "NbAsSe5", "space_group": "P2_1/m", "property": "band gap", "method": {"name": "HSE06, without phonons or spin–orbit coupling", "program": "dft", "known_error": "In our tests HSE06 closed several narrow gaps, of up to 0.3 eV, and an optical one of 0.75 eV. A zero can also be false where the real crystal has a lower symmetry."}, "notes": ["The calculation keeps the crystal's symmetry, so it could miss a gap that needs orbitals or charges to order, or atoms to pair."], "structure": {"cell": {"a": 9.292, "b": 3.589, "c": 10.565, "beta": 114.52}, "sites": [["Nb", "2e", 0.0893, 0.25, 0.3616], ["As", "2e", 0.3274, 0.25, 0.9035], ["Se", "2e", 0.1135, 0.25, 0.628], ["Se", "2e", 0.4963, 0.25, 0.1586], ["Se", "2e", 0.6784, 0.25, 0.5108], ["Se", "2e", 0.789, 0.25, 0.7548], ["Se", "2e", 0.8749, 0.25, 0.0875]], "relaxed_in": "r²SCAN+rVV10", "starting_structure": "a calculated one from the Open Quantum Materials Database"}, "values": {"band_gap_eV": 0.0}, "ground_state": {"method": "r²SCAN+rVV10", "program": "dft", "energy_above_hull_meV_per_atom": 28, "band_gap_eV": 0.0, "magnetic_order": "none"}, "notes_on_the_results": {"notes": ["The valence and conduction bands overlap, by at least 0.51 eV."]}, "run_times": {"this_property": ["HSE06 single point with band energies (14 atoms, 70 k-points, bands at 11 k-points): 12 min on 16 vCPUs (AMD EPYC).", "HSE06 single point (14 atoms, 70 k-points): 4.3 min on 16 vCPUs (AMD EPYC).", "Together these used 4.3 vCPU-hours."]}}